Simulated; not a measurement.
{"series": "recombinative desorption, as the reaction changes (crystal: Ge; face: (001)-2×1; cover of the other sites: H; site: the two atoms of one dimer; strain: strained by −1.5% in its plane)", "what_changes": "the reaction", "about": "These values are gathered from the members' own records, and the series may have further members that aren't given here. A pair of members is compared in the methods that have both. The methods disagree on it if two put it in opposite orders, each by more than any stated margin, and it's otherwise too close to tell if one is within that margin. Signs are counted likewise. A percentage is null where the mean size is within the margin. Agreement between methods doesn't show that they're right.", "quantities": [{"quantity": "the barrier from the lowest earlier minimum on the surface to the saddle, in eV", "methods_and_checks": ["Plane-wave PAW DFT on slabs in the DFT code, with no zero-point terms. A learned potential proposed the structures, r²SCAN+rVV10 converged them, and any other method is a single point on those. This sort of step missed our check against measurements. Against 6 measured barriers to the desorption of H₂ from Si, Ge and diamond, and of HCl and HBr from Ge, with zero-point terms added and the lowest of our mechanisms for each, r²SCAN+rVV10 was off by 0.33 eV on average (15% of their mean size), and too high in 4. On the same structures the error was 0.34 eV (15%) in HSE06-D3(BJ), 0.43 eV (19%) in rev-vdW-DF2, 0.49 eV (21%) in RPBE. Of 8 differences over 0.3 eV between those cases, r²SCAN+rVV10 had the right sign in 8, and was off by 0.63 eV (39%) on average. Most of the references rest on desorption peaks with an assumed prefactor, and are uncertain by about 15%. The largest misses, on diamond, are each for one mechanism. RPBE has no dispersion term, so can put a state that dispersion binds, as it does a large adsorbed molecule, far too high. The methods' agreement is therefore also counted without it. A value “on a cluster” is a hybrid's on the slab, corrected to the named method on a cluster that is cut from it, and so isn't independent of that hybrid's."], "members": [{"member": "Cl* + H* → HCl(g), at the two atoms of one dimer (Ge–Cl and Ge–H)", "r²SCAN+rVV10": 1.79, "HSE06-D3(BJ)": 1.77, "rev-vdW-DF2": 1.48, "RPBE": 1.5, "ωB97M-V on a cluster": 1.93}, {"member": "H* + H* → H₂(g), at the two atoms of one dimer (Ge–H and Ge–H)", "r²SCAN+rVV10": 2.19, "HSE06-D3(BJ)": 2.25, "rev-vdW-DF2": 1.88, "RPBE": 1.95, "ωB97M-V on a cluster": 2.57}], "agreement": {"margin": 0.03, "all methods but RPBE and ωB97M-V on a cluster": {"on_each_member's_sign": {"agree": 2, "disagree": 0}, "on_each_pair's_order": {"agree": 1, "disagree": 0}}, "all methods": {"on_each_member's_sign": {"agree": 2, "disagree": 0}, "on_each_pair's_order": {"agree": 1, "disagree": 0}}, "HSE06-D3(BJ) against r²SCAN+rVV10": {"on_each_member's_sign": {"agree": 2, "disagree": 0}, "on_each_pair's_order": {"agree": 1, "disagree": 0}, "mean_difference": 0.02, "mean_absolute_difference_as_percent_of_the_mean_size": 2.0, "mean_absolute_difference_in_changes_between_members_as_percent_of_their_mean_size": 20.0}, "rev-vdW-DF2 against r²SCAN+rVV10": {"on_each_member's_sign": {"agree": 2, "disagree": 0}, "on_each_pair's_order": {"agree": 1, "disagree": 0}, "mean_difference": -0.31, "mean_absolute_difference_as_percent_of_the_mean_size": 15.6, "mean_absolute_difference_in_changes_between_members_as_percent_of_their_mean_size": 0.0}, "RPBE against r²SCAN+rVV10": {"on_each_member's_sign": {"agree": 2, "disagree": 0}, "on_each_pair's_order": {"agree": 1, "disagree": 0}, "mean_difference": -0.265, "mean_absolute_difference_as_percent_of_the_mean_size": 13.3, "mean_absolute_difference_in_changes_between_members_as_percent_of_their_mean_size": 12.5}, "ωB97M-V on a cluster against r²SCAN+rVV10": {"on_each_member's_sign": {"agree": 2, "disagree": 0}, "on_each_pair's_order": {"agree": 1, "disagree": 0}, "mean_difference": 0.26, "mean_absolute_difference_as_percent_of_the_mean_size": 13.1, "mean_absolute_difference_in_changes_between_members_as_percent_of_their_mean_size": 60.0}}}, {"quantity": "the largest rise on the whole way from the reactants to the products, any desorption included, in eV", "methods_and_checks": ["Plane-wave PAW DFT on slabs in the DFT code, with no zero-point terms. A learned potential proposed the structures, r²SCAN+rVV10 converged them, and any other method is a single point on those. This sort of step missed our check against measurements. Against 6 measured barriers to the desorption of H₂ from Si, Ge and diamond, and of HCl and HBr from Ge, with zero-point terms added and the lowest of our mechanisms for each, r²SCAN+rVV10 was off by 0.33 eV on average (15% of their mean size), and too high in 4. On the same structures the error was 0.34 eV (15%) in HSE06-D3(BJ), 0.43 eV (19%) in rev-vdW-DF2, 0.49 eV (21%) in RPBE. Of 8 differences over 0.3 eV between those cases, r²SCAN+rVV10 had the right sign in 8, and was off by 0.63 eV (39%) on average. Most of the references rest on desorption peaks with an assumed prefactor, and are uncertain by about 15%. The largest misses, on diamond, are each for one mechanism. RPBE has no dispersion term, so can put a state that dispersion binds, as it does a large adsorbed molecule, far too high. The methods' agreement is therefore also counted without it. A value “on a cluster” is a hybrid's on the slab, corrected to the named method on a cluster that is cut from it, and so isn't independent of that hybrid's."], "members": [{"member": "Cl* + H* → HCl(g), at the two atoms of one dimer (Ge–Cl and Ge–H)", "r²SCAN+rVV10": 2.11, "HSE06-D3(BJ)": 2.08, "rev-vdW-DF2": 1.7, "RPBE": 1.5, "ωB97M-V on a cluster": 2.15}, {"member": "H* + H* → H₂(g), at the two atoms of one dimer (Ge–H and Ge–H)", "r²SCAN+rVV10": 2.19, "HSE06-D3(BJ)": 2.25, "rev-vdW-DF2": 1.88, "RPBE": 1.95, "ωB97M-V on a cluster": 2.57}], "agreement": {"margin": 0.03, "all methods but RPBE and ωB97M-V on a cluster": {"on_each_member's_sign": {"agree": 2, "disagree": 0}, "on_each_pair's_order": {"agree": 1, "disagree": 0}}, "all methods": {"on_each_member's_sign": {"agree": 2, "disagree": 0}, "on_each_pair's_order": {"agree": 1, "disagree": 0}}, "HSE06-D3(BJ) against r²SCAN+rVV10": {"on_each_member's_sign": {"agree": 2, "disagree": 0}, "on_each_pair's_order": {"agree": 1, "disagree": 0}, "mean_difference": 0.015, "mean_absolute_difference_as_percent_of_the_mean_size": 2.1, "mean_absolute_difference_in_changes_between_members_as_percent_of_their_mean_size": 112.5}, "rev-vdW-DF2 against r²SCAN+rVV10": {"on_each_member's_sign": {"agree": 2, "disagree": 0}, "on_each_pair's_order": {"agree": 1, "disagree": 0}, "mean_difference": -0.36, "mean_absolute_difference_as_percent_of_the_mean_size": 16.7, "mean_absolute_difference_in_changes_between_members_as_percent_of_their_mean_size": 125.0}, "RPBE against r²SCAN+rVV10": {"on_each_member's_sign": {"agree": 2, "disagree": 0}, "on_each_pair's_order": {"agree": 1, "disagree": 0}, "mean_difference": -0.425, "mean_absolute_difference_as_percent_of_the_mean_size": 19.8, "mean_absolute_difference_in_changes_between_members_as_percent_of_their_mean_size": 462.5}, "ωB97M-V on a cluster against r²SCAN+rVV10": {"on_each_member's_sign": {"agree": 2, "disagree": 0}, "on_each_pair's_order": {"agree": 1, "disagree": 0}, "mean_difference": 0.21, "mean_absolute_difference_as_percent_of_the_mean_size": 9.8, "mean_absolute_difference_in_changes_between_members_as_percent_of_their_mean_size": 425.0}}}, {"quantity": "the reaction energy, in eV", "methods_and_checks": ["Plane-wave PAW DFT on slabs in the DFT code, with no zero-point terms. A learned potential proposed the structures, r²SCAN+rVV10 converged them, and any other method is a single point on those. This sort of step missed our check against measurements. Against 6 measured barriers to the desorption of H₂ from Si, Ge and diamond, and of HCl and HBr from Ge, with zero-point terms added and the lowest of our mechanisms for each, r²SCAN+rVV10 was off by 0.33 eV on average (15% of their mean size), and too high in 4. On the same structures the error was 0.34 eV (15%) in HSE06-D3(BJ), 0.43 eV (19%) in rev-vdW-DF2, 0.49 eV (21%) in RPBE. Of 8 differences over 0.3 eV between those cases, r²SCAN+rVV10 had the right sign in 8, and was off by 0.63 eV (39%) on average. Most of the references rest on desorption peaks with an assumed prefactor, and are uncertain by about 15%. The largest misses, on diamond, are each for one mechanism. RPBE has no dispersion term, so can put a state that dispersion binds, as it does a large adsorbed molecule, far too high. The methods' agreement is therefore also counted without it. A value “on a cluster” is a hybrid's on the slab, corrected to the named method on a cluster that is cut from it, and so isn't independent of that hybrid's."], "members": [{"member": "Cl* + H* → HCl(g), at the two atoms of one dimer (Ge–Cl and Ge–H)", "r²SCAN+rVV10": 2.11, "HSE06-D3(BJ)": 2.08, "rev-vdW-DF2": 1.7, "RPBE": 1.41, "ωB97M-V on a cluster": 2.15}, {"member": "H* + H* → H₂(g), at the two atoms of one dimer (Ge–H and Ge–H)", "r²SCAN+rVV10": 1.4, "HSE06-D3(BJ)": 1.4, "rev-vdW-DF2": 0.96, "RPBE": 0.84, "ωB97M-V on a cluster": 1.5}], "agreement": {"margin": 0.03, "all methods but RPBE and ωB97M-V on a cluster": {"on_each_member's_sign": {"agree": 2, "disagree": 0}, "on_each_pair's_order": {"agree": 1, "disagree": 0}}, "all methods": {"on_each_member's_sign": {"agree": 2, "disagree": 0}, "on_each_pair's_order": {"agree": 1, "disagree": 0}}, "HSE06-D3(BJ) against r²SCAN+rVV10": {"on_each_member's_sign": {"agree": 2, "disagree": 0}, "on_each_pair's_order": {"agree": 1, "disagree": 0}, "mean_difference": -0.015, "mean_absolute_difference_as_percent_of_the_mean_size": 0.9, "mean_absolute_difference_in_changes_between_members_as_percent_of_their_mean_size": 4.2}, "rev-vdW-DF2 against r²SCAN+rVV10": {"on_each_member's_sign": {"agree": 2, "disagree": 0}, "on_each_pair's_order": {"agree": 1, "disagree": 0}, "mean_difference": -0.425, "mean_absolute_difference_as_percent_of_the_mean_size": 24.2, "mean_absolute_difference_in_changes_between_members_as_percent_of_their_mean_size": 4.2}, "RPBE against r²SCAN+rVV10": {"on_each_member's_sign": {"agree": 2, "disagree": 0}, "on_each_pair's_order": {"agree": 1, "disagree": 0}, "mean_difference": -0.63, "mean_absolute_difference_as_percent_of_the_mean_size": 35.9, "mean_absolute_difference_in_changes_between_members_as_percent_of_their_mean_size": 19.7}, "ωB97M-V on a cluster against r²SCAN+rVV10": {"on_each_member's_sign": {"agree": 2, "disagree": 0}, "on_each_pair's_order": {"agree": 1, "disagree": 0}, "mean_difference": 0.07, "mean_absolute_difference_as_percent_of_the_mean_size": 4.0, "mean_absolute_difference_in_changes_between_members_as_percent_of_their_mean_size": 8.5}}}]}